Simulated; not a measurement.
{"material": "amorphous Al₀.₈Si₀.₂O₀.₃₆N₀.₈₃ on GaN", "family": "amorphous insulators on GaN and silicon carbide", "design": {"channel": "GaN", "host": "Al", "guest": "Si", "share": 0.2, "nitrogen": 0.7}, "what": "one cell of amorphous Al₀.₈Si₀.₂O₀.₃₆N₀.₈₃", "formula": "Al48N50O21Si12", "method": "Quenched from the melt with the learned potential PET-MAD, which also gave the vibrations, and relaxed with its cell in r²SCAN (our DFT code). The gap with vibrations is from one snapshot, so its difference from the gap at rest is noisy. A gap is at Γ. It passes over one filled level for every 20 anions, and up to as many empty ones that are spread over fewer than ten atoms. Our DFT code is version 0.2.0, and VASP is version 6.6.1, in our patched build r10. PET-MAD gives forces in two ways, as the gradient of its energy and by a quicker direct prediction, which needn't agree with it. This cell was quenched with the gradient, and the glasses in the method's own check against measurements with the direct forces. The optical permittivity is from r²SCAN in VASP.", "check_against_measurements": {"summary": "Barriers for holes were compared with 18 photoemission values from three groups, mostly of simple oxides on GaN. A change of insulator within one group's values was 0.63 eV off, against 1.03 eV for predicting no change, but among the metal oxides alone it was hardly better than predicting no change. Barriers for electrons failed the same check (1.6 eV off, no better than no change), and oxynitrides, the interface's own dipole and the other properties are unchecked.", "properties": {"barrier for holes": {"bar": "missed, with an error in a change of 0.63 eV, where 0.5 was allowed and predicting no change gives 1.03", "least_change_taken_as_resolved": "0.65 eV"}}, "failed": {"barrier for electrons": "an error in a change of 1.63 eV, against a bar of 0.50 and 1.60 for predicting no change"}}, "known_limit": "Against 12 measured cases on GaN and SiC, ten of this method's conduction edges were within about 0.8 eV, as often high as low. MgO's was about 3 eV too low, and that of an oxide of Al and Ti 1.5 eV too high. So a change in the barrier for electrons between insulators was no better than predicting none.", "caveats": ["By our own rule, a cell is partly crystallised if its cations' strongest Bragg peak is over half a perfect crystal's. Glassy ones have 0.15 to 0.4 of it, and some lie between.", "The hybrid's gaps of these glasses can miss those of real films by about 2 eV either way. Silica's is 9.9 eV against a measured 8.9 (Afanas'ev and Stesmans, 2000), and MgO's barriers on GaN are 2.3 eV for holes and 0.1 for electrons, against a measured 1.2 and 2.8 (Supardan and colleagues, 2019)."], "quench_ps": 13.8, "partly_crystallised": false, "density_g_cm3": 2.973, "optical_permittivity_zz": 3.701, "gap_ev": {"r2scan": 3.384, "hse06": 4.207, "dielectric_dependent_pbe0": 5.113, "dielectric_dependent_pbe0_with_vibrations": 4.931}, "cations": {"Al": {"anions_around": 4.208, "median_bond_angstrom": 1.883}, "Si": {"anions_around": 4.0, "median_bond_angstrom": 1.723}}, "largest_force_left_ev_angstrom": 0.058, "structure_from_learned_potential": {"lattice_angstrom": [[11.439, 0.0, 0.0], [0.0, 11.439, 0.0], [0.0, 0.0, 11.439]], "sites_fractional": [["N", 0.1485, 0.2271, 0.3372], ["Si", 0.7813, 0.4958, 0.6802], ["O", 0.6228, 0.5587, 0.0707], ["O", 0.2782, 0.8038, 0.0521], ["Al", 0.91, 0.3687, 0.2906], ["N", 0.6179, 0.2234, 0.8467], ["Al", 0.1967, 0.5899, 0.8938], ["N", 0.7092, 0.5738, 0.2916], ["Al", 0.9548, 0.7724, 0.4797], ["N", 0.7264, 0.5137, 0.546], ["N", 0.1898, 0.846, 0.7535], ["Si", 0.4944, 0.3171, 0.2476], ["N", 0.3091, 0.1544, 0.7413], ["N", 0.5854, 0.3051, 0.1211], ["Al", 0.2867, 0.144, 0.3669], ["Si", 0.7403, 0.1581, 0.8904], ["N", 0.6006, 0.8845, 0.0841], ["O", 0.7785, 0.459, 0.9815], ["N", 0.9627, 0.4378, 0.419], ["Al", 0.5363, 0.9708, 0.9494], ["N", 0.4901, 0.4081, 0.9134], ["Al", 0.2948, 0.5013, 0.2513], ["N", 0.7899, 0.7134, 0.1227], ["Al", 0.3541, 0.7823, 0.1949], ["N", 0.4483, 0.9446, 0.2692], ["O", 0.6793, 0.43, 0.7579], ["Al", 0.5704, 0.5134, 0.5616], ["Al", 0.223, 0.2603, 0.1748], ["Al", 0.4678, 0.7431, 0.5257], ["N", 0.7993, 0.6022, 0.7884], ["O", 0.5462, 0.0316, 0.7], ["Al", 0.1604, 0.0775, 0.0501], ["Si", 0.8498, 0.8509, 0.6475], ["Al", 0.0753, 0.0036, 0.5051], ["Al", 0.8454, 0.1516, 0.4522], ["Al", 0.9787, 0.3695, 0.5627], ["N", 0.5077, 0.7202, 0.2054], ["O", 0.4998, 0.735, 0.6856], ["Al", 0.5535, 0.34, 0.7544], ["Al", 0.013, 0.1472, 0.2855], ["N", 0.5976, 0.2839, 0.3478], ["Al", 0.842, 0.9618, 0.8459], ["Al", 0.3192, 0.1369, 0.9106], ["Al", 0.432, 0.1257, 0.6438], ["O", 0.9473, 0.9263, 0.7278], ["Al", 0.1749, 0.2292, 0.6679], ["N", 0.9294, 0.4671, 0.6768], ["N", 0.6936, 0.8458, 0.3091], ["N", 0.6069, 0.6865, 0.8972], ["Al", 0.7504, 0.7438, 0.8388], ["N", 0.7275, 0.8627, 0.7326], ["N", 0.8483, 0.8919, 0.5104], ["O", 0.2809, 0.458, 0.4029], ["O", 0.2175, 0.8334, 0.2658], ["Al", 0.8822, 0.3551, 0.0197], ["N", 0.809, 0.1177, 0.7603], ["Al", 0.7751, 0.5425, 0.1297], ["Al", 0.6749, 0.1204, 0.6662], ["Al", 0.3466, 0.5212, 0.5286], ["Al", 0.6148, 0.7175, 0.0644], ["Al", 0.9598, 0.1515, 0.7111], ["Al", 0.8247, 0.5492, 0.4179], ["Al", 0.3813, 0.4848, 0.8125], ["N", 0.8895, 0.6873, 0.3674], ["N", 0.7006, 0.0929, 0.4994], ["Si", 0.7748, 0.72, 0.2799], ["Al", 0.5434, 0.5859, 0.2982], ["O", 0.9711, 0.0646, 0.4102], ["O", 0.0233, 0.7905, 0.114], ["O", 0.0263, 0.3895, 0.9762], ["N", 0.2235, 0.4407, 0.8222], ["Si", 0.9209, 0.0844, 0.0448], ["Al", 0.4408, 0.9522, 0.4387], ["N", 0.2398, 0.6099, 0.6033], ["N", 0.4552, 0.4532, 0.6605], ["N", 0.2193, 0.0079, 0.9172], ["Si", 0.4713, 0.7246, 0.8347], ["Al", 0.2879, 0.861, 0.903], ["Al", 0.1405, 0.323, 0.8999], ["Si", 0.9435, 0.604, 0.7379], ["N", 0.4179, 0.1098, 0.4806], ["N", 0.224, 0.2326, 0.0042], ["N", 0.8514, 0.2231, 0.301], ["Si", 0.2168, 0.8657, 0.4013], ["Al", 0.5755, 0.8805, 0.679], ["O", 0.6628, 0.0822, 0.1826], ["O", 0.2533, 0.0628, 0.1718], ["Al", 0.6975, 0.2241, 0.2281], ["N", 0.3336, 0.8291, 0.4891], ["Al", 0.0649, 0.4737, 0.1038], ["N", 0.4826, 0.5964, 0.4573], ["N", 0.0972, 0.0836, 0.6405], ["Al", 0.5345, 0.244, 0.9797], ["Si", 0.8948, 0.8137, 0.0618], ["N", 0.1025, 0.8373, 0.4936], ["O", 0.964, 0.0412, 0.9162], ["Al", 0.4065, 0.0759, 0.165], ["N", 0.6974, 0.019, 0.9385], ["Al", 0.2144, 0.7666, 0.6075], ["O", 0.2727, 0.6449, 0.2103], ["N", 0.031, 0.1226, 0.1315], ["Al", 0.5194, 0.4484, 0.0707], ["N", 0.8535, 0.9575, 0.1052], ["N", 0.4478, 0.8694, 0.8633], ["Al", 0.1431, 0.3799, 0.3983], ["Si", 0.7105, 0.9879, 0.088], ["O", 0.1325, 0.598, 0.0363], ["N", 0.355, 0.6381, 0.8655], ["N", 0.8847, 0.8077, 0.9106], ["N", 0.4517, 0.4643, 0.2218], ["N", 0.1424, 0.3617, 0.5768], ["O", 0.9093, 0.2305, 0.5751], ["O", 0.0649, 0.2477, 0.7847], ["N", 0.3779, 0.2227, 0.2451], ["Al", 0.1576, 0.4977, 0.6812], ["Al", 0.6745, 0.5257, 0.8913], ["N", 0.1713, 0.4137, 0.2035], ["Al", 0.5685, 0.1864, 0.4648], ["Al", 0.1589, 0.7264, 0.1267], ["O", 0.209, 0.0115, 0.4124], ["Al", 0.1858, 0.0106, 0.7576], ["N", 0.9362, 0.7245, 0.6445], ["N", 0.0713, 0.6317, 0.8021], ["N", 0.8274, 0.2041, 0.0085], ["Al", 0.0314, 0.7971, 0.7855], ["O", 0.5601, 0.2355, 0.624], ["N", 0.5631, 0.8747, 0.5149], ["Si", 0.5666, 0.8589, 0.2316], ["N", 0.4521, 0.1022, 0.0038], ["Al", 0.7057, 0.9256, 0.4517], ["N", 0.9091, 0.4482, 0.1572]]}, "structure_after_r2scan": {"lattice_angstrom": [[11.318, 0.083, -0.06], [0.083, 11.76, -0.001], [-0.06, -0.001, 11.198]], "sites_fractional": [["N", 0.1487, 0.2291, 0.3303], ["Si", 0.788, 0.4988, 0.6832], ["O", 0.6228, 0.557, 0.0628], ["O", 0.2759, 0.7977, 0.0492], ["Al", 0.9089, 0.3655, 0.2934], ["N", 0.6221, 0.225, 0.8405], ["Al", 0.1978, 0.5918, 0.8965], ["N", 0.7104, 0.5758, 0.2903], ["Al", 0.955, 0.7707, 0.4779], ["N", 0.7318, 0.5161, 0.5462], ["N", 0.1892, 0.8488, 0.7568], ["Si", 0.4964, 0.3195, 0.2459], ["N", 0.3035, 0.1527, 0.7408], ["N", 0.5885, 0.3056, 0.1172], ["Al", 0.2792, 0.1308, 0.3499], ["Si", 0.7423, 0.1568, 0.891], ["N", 0.6021, 0.8841, 0.0801], ["O", 0.7819, 0.4558, 0.9796], ["N", 0.9618, 0.4383, 0.4195], ["Al", 0.5365, 0.9715, 0.9436], ["N", 0.4824, 0.3976, 0.9098], ["Al", 0.2984, 0.5055, 0.2549], ["N", 0.7884, 0.7112, 0.1195], ["Al", 0.3543, 0.7828, 0.1955], ["N", 0.4508, 0.9413, 0.2674], ["O", 0.6823, 0.4352, 0.7588], ["Al", 0.5743, 0.5175, 0.5614], ["Al", 0.2287, 0.2735, 0.1749], ["Al", 0.4719, 0.7461, 0.5219], ["N", 0.8028, 0.6051, 0.79], ["O", 0.5405, 0.0328, 0.703], ["Al", 0.1685, 0.0787, 0.0616], ["Si", 0.849, 0.8507, 0.645], ["Al", 0.0632, 0.9962, 0.5092], ["Al", 0.8394, 0.1569, 0.4539], ["Al", 0.9779, 0.3696, 0.564], ["N", 0.5096, 0.7207, 0.2001], ["O", 0.5004, 0.7335, 0.6827], ["Al", 0.5553, 0.3442, 0.7526], ["Al", 0.0125, 0.1486, 0.2883], ["N", 0.5998, 0.2831, 0.3489], ["Al", 0.8395, 0.9621, 0.8436], ["Al", 0.3174, 0.1365, 0.9102], ["Al", 0.4264, 0.1257, 0.6411], ["O", 0.9469, 0.9225, 0.7267], ["Al", 0.171, 0.2235, 0.6639], ["N", 0.9407, 0.4745, 0.68], ["N", 0.6945, 0.8406, 0.3102], ["N", 0.6098, 0.6877, 0.894], ["Al", 0.7517, 0.7461, 0.836], ["N", 0.7252, 0.8639, 0.7308], ["N", 0.8519, 0.8927, 0.5057], ["O", 0.2876, 0.4562, 0.407], ["O", 0.2145, 0.8337, 0.2631], ["Al", 0.8831, 0.351, 0.0223], ["N", 0.8084, 0.1133, 0.7586], ["Al", 0.7763, 0.5409, 0.1302], ["Al", 0.6673, 0.1227, 0.6702], ["Al", 0.3494, 0.5273, 0.5311], ["Al", 0.6163, 0.7165, 0.0619], ["Al", 0.9563, 0.1554, 0.7122], ["Al", 0.8303, 0.5495, 0.4172], ["Al", 0.3803, 0.4843, 0.8103], ["N", 0.8941, 0.6836, 0.3654], ["N", 0.697, 0.0918, 0.4992], ["Si", 0.7751, 0.7173, 0.2798], ["Al", 0.5437, 0.5875, 0.2946], ["O", 0.9661, 0.0708, 0.4143], ["O", 0.0208, 0.7856, 0.118], ["O", 0.0279, 0.3875, 0.9805], ["N", 0.2199, 0.4445, 0.8237], ["Si", 0.9222, 0.0778, 0.0472], ["Al", 0.4388, 0.9511, 0.4384], ["N", 0.2317, 0.6077, 0.6026], ["N", 0.4577, 0.4577, 0.6576], ["N", 0.2226, 0.0092, 0.9237], ["Si", 0.4711, 0.7223, 0.8325], ["Al", 0.2873, 0.864, 0.9036], ["Al", 0.1417, 0.3243, 0.9001], ["Si", 0.9483, 0.611, 0.7395], ["N", 0.4125, 0.1054, 0.474], ["N", 0.2236, 0.2309, 0.0084], ["N", 0.8508, 0.2251, 0.2995], ["Si", 0.2134, 0.8668, 0.4016], ["Al", 0.5677, 0.8833, 0.6842], ["O", 0.6586, 0.0822, 0.1833], ["O", 0.2646, 0.0609, 0.1866], ["Al", 0.6978, 0.2224, 0.2244], ["N", 0.3332, 0.8284, 0.4887], ["Al", 0.0637, 0.4755, 0.107], ["N", 0.4846, 0.6019, 0.4556], ["N", 0.0896, 0.0828, 0.6427], ["Al", 0.5328, 0.2445, 0.9741], ["Si", 0.8923, 0.8136, 0.0638], ["N", 0.1007, 0.8358, 0.4949], ["O", 0.9629, 0.036, 0.916], ["Al", 0.4188, 0.0796, 0.1649], ["N", 0.697, 0.022, 0.9378], ["Al", 0.2121, 0.7631, 0.6101], ["O", 0.2768, 0.6477, 0.2198], ["N", 0.033, 0.1103, 0.1363], ["Al", 0.5224, 0.4457, 0.0648], ["N", 0.8526, 0.9543, 0.1087], ["N", 0.4494, 0.8665, 0.8576], ["Al", 0.1499, 0.3775, 0.3961], ["Si", 0.709, 0.9872, 0.0895], ["O", 0.1349, 0.5955, 0.0437], ["N", 0.359, 0.6341, 0.8658], ["N", 0.8833, 0.8113, 0.9104], ["N", 0.455, 0.4649, 0.2189], ["N", 0.1429, 0.3557, 0.5743], ["O", 0.9021, 0.2386, 0.5783], ["O", 0.063, 0.2495, 0.7844], ["N", 0.3819, 0.2262, 0.2394], ["Al", 0.154, 0.4901, 0.6756], ["Al", 0.6841, 0.5346, 0.8913], ["N", 0.1741, 0.4191, 0.2096], ["Al", 0.5625, 0.1834, 0.4609], ["Al", 0.1586, 0.7239, 0.132], ["O", 0.1991, 0.008, 0.4123], ["Al", 0.1787, 0.01, 0.7622], ["N", 0.9339, 0.7256, 0.6433], ["N", 0.0699, 0.6444, 0.8133], ["N", 0.8308, 0.2012, 0.0111], ["Al", 0.0296, 0.8003, 0.7926], ["O", 0.5499, 0.2339, 0.6216], ["N", 0.5629, 0.8767, 0.5163], ["Si", 0.5678, 0.8555, 0.2291], ["N", 0.4557, 0.103, 0.9995], ["Al", 0.7054, 0.928, 0.4513], ["N", 0.9085, 0.446, 0.1605]]}, "run_times": ["r²SCAN and HSE06 on the channel's crystal in our DFT code (4 atoms): 11 s on 16 vCPUs (Intel Xeon).", "melt and quench of the insulator on the channel with PET-MAD, 10 runs (319 atoms): 849 to 1,634 s each on 16 vCPUs (AMD EPYC, Intel Xeon).", "r²SCAN relaxation of the stack in our DFT code, 10 runs (409 atoms): 295 to 2,031 s each on 16 vCPUs (AMD EPYC, Intel Xeon).", "melt, quench and vibrations of the glass with PET-MAD, on its energy's gradient, 6 runs (131 atoms): 5,900 to 5,985 s each on 4 vCPUs (AMD EPYC).", "r²SCAN relaxation of the glass in our DFT code, 6 runs (131 atoms): 82 to 400 s each on 16 vCPUs (AMD EPYC, Intel Xeon).", "levels of the glass in our DFT code, once with HSE06 and twice with dielectric-dependent PBE0, 6 runs (131 atoms): 157 to 368 s each on 16 vCPUs (AMD EPYC, Intel Xeon)."]}